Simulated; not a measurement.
{"property": "capture of carriers at a defect's level", "host": "β-Si₃N₄", "formula": "Si3N4", "space_group": "P6_3/m", "defect": "Au on a site of Si", "symbol": "Au_Si", "level": "(-2/-3)", "series": ["Capture at the levels of Au_Si in β-Si₃N₄", "Capture at the (-2/-3) level of Au_Si in β-Si₃N₄, alone and with a neighbouring defect", "Capture at the (-2/-3) level of defects on a site of Si in β-Si₃N₄", "Capture at the (-2/-3) level of Au on a cation's site, in several hosts"], "method": "Every value is calculated by DFT, and not measured, in our plane-wave PAW DFT code. Each is under its method's name: the screened hybrid HSE06; DD-r²SCAN, which is r²SCAN with a share of 1/ε∞ = 0.248 of unscreened exact exchange; the middle-range hybrid HISS; or plain r²SCAN, whose gap is too narrow. The cell has 168 sites, on r²SCAN's lattice, with one mean-value k-point and smooth cutoffs centred on 480 eV (HSE06 and HISS) and 510 eV (DD-r²SCAN and r²SCAN). Each charge's start came from a search of many sites, shapes and spins in r²SCAN and HSE06. HSE06 relaxed those starts. To find two states that a downhill path joins, one charge's structure is then given the other charge and relaxed. Each method relaxed both states at those spins, and followed each along the line through the minima, with closed shells kept unpolarised. Lower electronic states were searched for at both minima's structures, and not at the other points. The points take a looser SCF tolerance than the default, which moved a test's energy by under 0.2 meV. Where the carrier leaves its orbital on the defect, the difference of the two curves is extended as a straight line. Levels have Kumagai and Oba's correction (Phys. Rev. B 89, 195205), and count from that method's own band edges. The ions beyond the cell are added, as a second vibration that a point charge displaces, to the relaxation energies, Huang–Rhys factors, light, barriers and cross-sections. Cross-sections follow Alkauskas, Yan and Van de Walle (Phys. Rev. B 90, 075202), on each method's anharmonic curves. All take HSE06's electron–phonon coupling with the bands within 26 meV of the edge, uncorrected for the cell's charge, and a point charge's Sommerfeld factor at HSE06's harmonic mean mass. That analysis is by our own code. There is no spin–orbit coupling, dispersion term, vibrational entropy or narrowing of the gap by vibrations.", "lab_check": {"result": "This kind missed most of the marks that were set before it was compared with measurements. Only its levels passed. The figures are HSE06's, mostly for Si, Ge and GaN, and no gate oxide or silicon nitride was checked.", "levels": "Passed in HSE06 and DD-r²SCAN, and missed in the other two. 55 of 57 were found, and missed by 0.13 eV on average (10% of the gap), and by up to 0.67. DD-r²SCAN's missed by 0.13, HISS's by 0.18 and r²SCAN's by 0.28. Differences within a host missed by 0.14 eV, which is 90% of their mean size, though those over 0.2 eV had the right sign in 93% of pairs. The only three in oxides (Ga₂O₃ and ZnO) were all about 0.4 eV too shallow (34 to 71% of their depth). HSE06's gaps of GaN and AlN are 8% too narrow, and the other hybrids' 5 to 16% too wide. Oxides' gaps may be further off.", "relaxation_energies": "Missed. 20 were too large by 0.17 eV on average (53% of the measured mean), as an offset and not a factor, and the other hybrids' were larger still. In GaN about 0.07 eV of that comes from how the measured ones are defined. Changes within a host were good to 28%, and those over 0.1 eV had the right sign in 96% of pairs. Ten phonon energies were 37% too low, largely as they leave out the ions beyond the cell.", "light": "Missed. All 16 energies were too low, by 0.45 eV on average (17%; DD-r²SCAN's missed by 12% and HISS's by 11%) and by up to 1.3 in ZnO, though changes over 0.2 eV within a host all had the right sign. Ten widths in GaN were within 11% on average, but their order was unreliable.", "cross_sections": "Missed badly. 30 of 44 got a value. The 16 that release under three times their relaxation energy were off by a median factor of 10, and by up to 10⁵. The other 14 were off by a median factor of about 6,000, and by up to 10¹⁰ or more, nearly all too low, as were all 7 at attractive centres.", "barriers": "Missed. The cross-sections' own had a value for only 11, which missed by 0.02 eV on average, or as much as their size. Of the 16 classical barriers on the curves, 8 were under 0.1 eV, and the rest were 0.12 to 2.3 eV. So a high barrier or a small cross-section here doesn't show that the real capture is slow."}, "known_error": "A random sample, of 69 levels of 25 defects, was repeated in HSE06 in a cell about twice as large, at one k-point. In gaps over 2 eV the levels moved by 0.3% of the gap on average, the relaxation energies by 1.5% of their mean and the barriers by 5% of theirs. In narrower gaps those were 1.3%, 7% and 27%, the last mostly in a few cases. Cross-sections typically moved under twofold, but at worst by over 10⁵ (in Ge). By the later, fuller set of those repeats, about one in nine distances between the minima, and one in seven Huang–Rhys factors, moved by 10% or more. Searching 26 crossings in all coordinates changed their barriers by about 20% of their mean, and lowered 5 by over 0.1 eV. In a small cell, VASP's HSE06 repeated 172 sums of the two relaxation energies to 0.3% of their mean in the wider gaps, and to 0.5% in the narrower. In one more it ended in another electronic state, and was 55% higher. A barrier that rests on an extended curve is rough. Searching 47 defects again, with three times the random moves, found a state that was over 0.1 eV lower at 5 of their 154 stable charges (3%), all in oxides.", "definitions": "Q is the mass-weighted distance along the straight line from the higher charge's minimum (x = 0) to the lower's (x = 1). A charge's relaxation energy is its energy at the other's structure above its own minimum. Its phonon energy is from the cell's curvature along Q about that minimum, and its Huang–Rhys factor counts the phonons in its relaxation. A barrier on the curves is the least classical energy at which the two states meet, with the carrier at its band's edge. Tunnelling or a crossing off the line can make a real activation energy far lower, and a repulsive centre's field adds to it. Marcus's is (released − λ)²/4λ, for the mean relaxation energy λ, where the two are within twofold. A capture is inverted if it releases more than the final charge's relaxation energy. Light's energies are vertical ones, between the level and that band's edge. They're given where they lie in the gap and both charges keep the carrier on the defect, and don't show that it glows. A width is at half height, for a Gaussian. It takes one vibration along the line for all those in the cell, and so is narrower than they would give wherever soft and stiff ones both take part. A cross-section is for direct capture by many phonons alone, into one final structure, and is the coefficient over √(3kT/m), with the density-of-states mass. It leaves out capture through excited or hydrogen-like states, other vibrations, Auger capture and light, so a real one can be far larger. The carrier is taken to be in its band, though many oxides trap holes by themselves. A host's atom between the sites, with an empty site beside it, has sometimes just swung aside by about 1 Å, with its bonds whole. A small v is a vacancy.", "band_gap_eV": {"HSE06": 5.77, "DD-r²SCAN": 6.95, "HISS": 6.62, "r²SCAN": 4.99}, "level_above_valence_band_eV": {"HSE06": 3.39, "DD-r²SCAN": 4.01, "HISS": 4.05, "r²SCAN": 2.74}, "distance_between_the_minima_u½Å": {"HSE06": 6.57, "DD-r²SCAN": 7.4, "HISS": 7.17, "r²SCAN": 5.51}, "longest_move_of_an_atom_Å": {"HSE06": 0.43, "DD-r²SCAN": 0.5, "HISS": 0.48, "r²SCAN": 0.39}, "part_of_each_relaxation_energy_from_ions_beyond_the_cell_eV": 0.21, "states": [{"charge": -2, "net_spin_μB": 1, "structure_in_HSE06": "One Au lies on a 4-fold site of Si, with 4 N at 2.04 to 2.14 Å.", "relaxation_energy_eV": {"HSE06": 0.98, "DD-r²SCAN": 1.03, "HISS": 1.08, "r²SCAN": 0.96}, "phonon_energy_meV": {"HSE06": 14, "DD-r²SCAN": 14, "HISS": 15, "r²SCAN": 17}, "Huang_Rhys_factor": {"HSE06": 56.0, "DD-r²SCAN": 60.0, "HISS": 59.0, "r²SCAN": 47.0}}, {"charge": -3, "net_spin_μB": 0, "structure_in_HSE06": "One Au lies 0.61 Å from a 4-fold site of Si, with 4 N at 2.01 to 2.44 Å and 1 Si at 2.54 Å.", "relaxation_energy_eV": {"HSE06": 0.88, "DD-r²SCAN": 0.89, "HISS": 0.84, "r²SCAN": 0.9}, "phonon_energy_meV": {"HSE06": 15, "DD-r²SCAN": 14, "HISS": 13, "r²SCAN": 18}, "Huang_Rhys_factor": {"HSE06": 46.0, "DD-r²SCAN": 52.0, "HISS": 50.0, "r²SCAN": 40.0}}], "electron_capture": {"reaction": "Au_Si(-2) + e⁻ → Au_Si(-3)", "centre": "repulsive", "energy_released_eV": {"HSE06": 2.38, "DD-r²SCAN": 2.95, "HISS": 2.58, "r²SCAN": 2.25}, "barrier_on_the_curves_eV": {"DD-r²SCAN": "not found, as too few points count", "HISS": "not found, as too few points count"}, "Marcus's_barrier_eV": {"HSE06": 0.57, "DD-r²SCAN": 1.03, "HISS": 0.68, "r²SCAN": 0.47}, "emitted_light_eV": {"HSE06": 1.5, "DD-r²SCAN": 2.06, "HISS": 1.73, "r²SCAN": 1.35}, "its_width_at_0_K_eV": {"HSE06": 0.41, "DD-r²SCAN": 0.41, "HISS": 0.41, "r²SCAN": 0.43}, "absorbed_light_that_frees_the_carrier_eV": {"HSE06": 3.36, "DD-r²SCAN": 3.98, "HISS": 3.66, "r²SCAN": 3.21}, "doubts_on_the_cross_section": "A point charge overstates the repulsion of so heavy or weakly screened a carrier.", "direct_multiphonon_cross_section_at_300_K_cm²": {"HSE06": "under 1e-24", "r²SCAN": "under 1e-24"}, "in_HSE06": {"coupling_eV_per_u½Å": 0.0092, "coupling_taken_at": "Au_Si(-3)", "Sommerfeld_factor_at_300_K": 1.1e-05}}, "hole_capture": {"reaction": "Au_Si(-3) + h⁺ → Au_Si(-2)", "centre": "attractive", "energy_released_eV": {"HSE06": 3.39, "DD-r²SCAN": 4.01, "HISS": 4.05, "r²SCAN": 2.74}, "barrier_rests_on_an_extended_curve_in": "DD-r²SCAN, HISS and r²SCAN", "barrier_on_the_curves_eV": {"HSE06": "not found, as too few points count", "DD-r²SCAN": "over 2.5", "HISS": "over 2.5"}, "Marcus's_barrier_eV": {"HSE06": 1.62, "DD-r²SCAN": 2.42, "HISS": 2.47, "r²SCAN": 0.88}, "emitted_light_eV": {"HSE06": 2.41, "DD-r²SCAN": 2.97, "HISS": 2.97, "r²SCAN": 1.78}, "its_width_at_0_K_eV": {"HSE06": 0.44, "DD-r²SCAN": 0.44, "HISS": 0.44, "r²SCAN": 0.44}, "absorbed_light_that_frees_the_carrier_eV": {"HSE06": 4.27, "DD-r²SCAN": 4.89, "HISS": 4.89, "r²SCAN": 3.64}, "doubts_on_the_cross_section": "An attractive centre often captures much faster through its hydrogen-like states.", "direct_multiphonon_cross_section_at_300_K_cm²": {"DD-r²SCAN": "under 1e-24", "HISS": "under 1e-24", "r²SCAN": 9.5e-22}, "in_HSE06": {"coupling_eV_per_u½Å": 0.0043, "coupling_taken_at": "Au_Si(-2)", "Sommerfeld_factor_at_300_K": 62.0}}, "agreement_between_methods": {"the_level_lies": {"in the gap's upper half": "HSE06, DD-r²SCAN, HISS and r²SCAN"}, "the_electron's_capture_is": {"inverted": "HSE06, DD-r²SCAN, HISS and r²SCAN"}, "the_hole's_capture_is": {"inverted": "HSE06, DD-r²SCAN, HISS and r²SCAN"}, "range_of_λ_among_the_hybrids_as_percent_of_its_mean": 3}, "atoms_in_HSE06": {"orbital_that_takes_the_carrier": "By Löwdin's projections at x = 0.5 and one k-point, which can make like atoms differ, it has 41% on Au1 (mostly d), 28% on N3 (mostly p), 7% on N1 (mostly p) and 6% on N2 (mostly p), and 1% on the half of the atoms that is furthest from the defect.", "bonds_and_near_distances_that_change_most_Å_from_-2_to_-3": ["N3–Au1 2.087 → 2.442", "N4–Au1 2.138 → 2.260", "Si4–N5 1.754 → 1.814", "Si1–N2 1.640 → 1.696", "Si2–N3 1.668 → 1.622", "Si3–N3 1.660 → 1.620"], "columns": "atom | place at x = 0, in Å from the defect's middle | move to x = 1, in Å | moments at x = 0 and 1, in μB | Bader charges likewise", "nearest_atoms": ["Au1 | 0.00 0.00 0.00 | 0.05 -0.33 -0.27 | 0.48 0.00 | 0.62 0.25", "N1 | 1.98 -0.52 0.10 | 0.03 0.03 0.05 | 0.07 0.00 | -2.13 -2.15", "N2 | -1.08 -0.33 -1.74 | -0.26 0.26 -0.02 | 0.05 0.00 | -2.16 -2.13", "N3 | 0.29 2.07 0.08 | -0.01 0.00 0.04 | 0.22 0.00 | -2.02 -2.27", "Si1 | 0.02 0.12 -2.87 | -0.02 0.04 0.11 | 0.00 0.00 | 3.19 3.15", "Si2 | -1.15 2.92 0.08 | 0.04 -0.02 0.02 | 0.02 0.00 | 3.19 3.18", "Si3 | 1.87 2.56 0.09 | -0.05 0.00 0.02 | 0.02 0.00 | 3.19 3.18", "Si4 | -3.34 1.34 -1.37 | 0.07 -0.04 0.00 | 0.00 0.00 | 3.18 3.17", "N5 | -4.94 2.06 -1.37 | 0.02 0.00 0.01 | 0.00 0.00 | -2.39 -2.38"]}, "curves_in_HSE06": {"columns": "x | Q in u½Å | the cell's energy in eV above its own minimum, of Au_Si(-2) | of Au_Si(-3). Brackets mark a point that the curve leaves out, as one charge's electrons are changing their state there or before it, and a dash one that wasn't obtained.", "points": ["-1.21 | -7.97 | 2.610 | 3.852", "-0.93 | -6.13 | 1.423 | 2.655", "-0.66 | -4.32 | 0.636 | 1.798", "-0.41 | -2.67 | 0.214 | 1.245", "0.00 | 0.00 | 0.000 | 0.675", "0.25 | 1.64 | 0.057 | 0.426", "0.50 | 3.28 | 0.205 | 0.219", "0.75 | 4.92 | 0.437 | 0.063", "1.00 | 6.57 | 0.773 | 0.000", "1.39 | 9.10 | 1.561 | 0.209", "1.64 | 10.75 | 2.291 | 0.629", "1.92 | 12.58 | (3.328) | 1.416", "2.20 | 14.47 | – | 2.602"]}, "host_crystal": {"primitive_cell_Å": ["0.0000 0.0000 -2.9061", "3.8027 -6.5865 0.0000", "-7.6055 0.0000 0.0000"], "supercell_matrix": [[0, 2, 1], [0, 1, -1], [-4, -1, 0]], "nearest_image_Å": 13.2, "means_over_directions_in_r²SCAN": {"optical_permittivity": 4.02, "static_permittivity": 7.75, "mean_longitudinal_optical_phonon_meV": 130}, "masses_of_one_band_and_valley_in_HSE06": {"electron": {"density_of_states": 0.71, "harmonic_mean": 0.47}, "hole": {"density_of_states": 1.0, "harmonic_mean": 0.96}}}, "run_times": ["HSE06 relaxation and search for lower electronic states in our DFT code, 3 runs (168 atoms): 18 to 24 s each on one H100.", "HSE06 in our DFT code: both charges' relaxations, the points of both curves, and the searches for lower electronic states (168 atoms): 140 s on one H100.", "HSE06 relaxation of the perfect supercell, and band edges in the primitive cell, in our DFT code (168 atoms): 27 s on one H200.", "HSE06 electron–phonon couplings with the band edges in our DFT code (168 atoms): 104 s on one H100.", "DD-r²SCAN in our DFT code: both charges' relaxations, the points of both curves, and the searches for lower electronic states (168 atoms): 188 s on one H100.", "DD-r²SCAN relaxation of the perfect supercell, and band edges in the primitive cell, in our DFT code (168 atoms): 17 s on one H200.", "HISS in our DFT code: both charges' relaxations, the points of both curves, and the searches for lower electronic states (168 atoms): 197 s on one H100.", "HISS relaxation of the perfect supercell, and band edges in the primitive cell, in our DFT code (168 atoms): 37 s on one H200.", "r²SCAN in our DFT code: both charges' relaxations, the points of both curves, and the searches for lower electronic states (168 atoms): 492 s on 32 vCPUs (AMD EPYC).", "r²SCAN relaxation of the perfect supercell, and band edges in the primitive cell, in our DFT code (168 atoms): 12 s on 32 vCPUs (AMD EPYC)."]}